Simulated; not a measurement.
{"formula": "RbNaReBr6", "space_group": "P-31c", "property": "relaxed structure and formation energy", "method": {"name": "r²SCAN+rVV10", "program": "dft"}, "notes": ["The values with spin–orbit coupling rest on a further run, with no atom moved and the spins started along c. All the others leave it out.", "The hull is built from a list of measured and predicted phases of these elements, in the same method. Most of those were relaxed by a learned potential and then loosely by DFT, which in a few left the potential's cell as it was.", "In our tests the cohesive energies of 22 transition metals missed by 0.4 eV per atom on average, and a compound carries its elements' errors in proportion.", "The formation energy is relative to bcc Rb, bcc Na, hcp Re and solid Br₂.", "Our list of phases has no other structure of this formula, so none was compared.", "Its gap is called direct or indirect in the zone of the magnetic cell, which is twice as large as the crystal's primitive cell and folds its bands.", "Without a U, the gap in r²SCAN+rVV10 of a compound with moments on an open d shell can be several times too narrow.", "With spin–orbit coupling a gap in r²SCAN+rVV10 is usually too narrow, so it needn't be nearer the real one than the gap without.", "The magnetic orders were compared without spin–orbit coupling, which is strong on Re, and can change which is lowest.", "r²SCAN+rVV10 can choose the wrong magnetic order, or give one to a crystal that really has none."], "caution": "Some of these results are doubtful; see the notes after them.", "structure": {"cell": {"a": 7.188, "c": 13.988}, "sites": [["Rb", "2b", 0, 0, 0], ["Na", "2c", "1/3", "2/3", 0.25], ["Re", "2d", "2/3", "1/3", 0.25], ["Br", "12i", 0.0414, 0.3902, 0.6446]], "relaxed_in": "r²SCAN+rVV10", "before_relaxation": {"source": "a calculated one from the Alexandria database", "space_group": "P-31c", "cell": {"a": 7.374, "c": 14.518}, "sites": [["Rb", "2b", 0, 0, 0], ["Na", "2c", "1/3", "2/3", 0.25], ["Re", "2d", "2/3", "1/3", 0.25], ["Br", "12i", 0.0465, 0.3942, 0.6481]]}}, "values": {"formation_energy_eV_per_atom": -1.06, "energy_above_hull_meV_per_atom": 70, "cohesive_energy_eV_per_atom": 3.15, "band_gap_eV": 1.94, "gap_is_direct": false, "least_direct_gap_eV": 1.98, "density_g_per_cm3": 4.11, "volume_Å3_per_atom": 34.78, "magnetic_order": "antiferromagnetic", "kind_of_order_is_decided_in_this_method": true, "net_moment_μB_per_formula_unit": 0.0, "formation_energy_with_spin_orbit_eV_per_atom": -1.05, "band_gap_with_spin_orbit_eV": 1.69, "dimensions_of_bonding": 3, "is_polar": false, "nearest_neighbours_Å": {"Re–Br": 2.52, "Na–Br": 2.91, "Rb–Br": 3.35}, "neighbours": {"Rb": "6 Br at 3.35 Å [RbBr₆ octahedron]", "Na": "6 Br at 2.91 Å [NaBr₆ octahedron, angles 74 to 97°]", "Re": "6 Br at 2.52 Å [ReBr₆ octahedron, angles 88 to 94°]", "Br": "1 Re at 2.52 Å, 1 Na at 2.91 Å and 1 Rb at 3.35 Å"}, "lowest_mixture_of_other_formulas": [{"formula": "Na2ReBr6", "space_group": "R-3", "share_of_atoms": 0.5, "formation_energy_eV_per_atom": -1.037, "structure_is_from": "our own calculations"}, {"formula": "Rb2ReBr6", "space_group": "Fm-3m", "share_of_atoms": 0.5, "formation_energy_eV_per_atom": -1.222, "structure_is_by_analogy": true}], "energy_above_that_mixture_meV_per_atom": 70}, "notes_on_the_results": {"notes": ["DFT reaches this structure both by itself and after a learned potential has taken the relaxation's first steps. No distortion of lower symmetry was looked for, except any that an order of spins or orbitals brings, so the crystal may be unstable against one.", "Through its 6 Br, Na shares edges with 3 Re. Through its 6 Br, Re shares edges with 3 Na. That count leaves out Rb.", "Its band edges weren't searched for again with spin–orbit coupling, so its gap with that may be too wide."], "on_the_method": {"known_error": "On compounds with a large volume per atom in our tests, it missed measured formation enthalpies by 0.06 eV per atom and volumes by 1.7% on average. Its competing phases and elements may have used any of our builds. Put on one zero, their energies agreed within 0.13 meV per atom in nine of ten, but about one magnetic run in fifty ended in another state."}}, "run_times": {"relaxation_and_ground_state": ["The learned potential PET-MAD, first guess at the structure, which DFT may not use (18 atoms): 9 s on 4 vCPUs (AMD EPYC).", "r²SCAN+rVV10 single point, 10 runs (spin-polarised): from 5 s (18 atoms, 32 k-points, light settings) to 32 s (36 atoms, 54 k-points) on 16 vCPUs (Intel Xeon), summing to 2.5 min.", "r²SCAN+rVV10 single point, 2 runs (18 atoms): 13 s (32 k-points, light settings) and 31 s (18 k-points, spin-polarised) on 4 vCPUs (Intel Xeon).", "r²SCAN+rVV10 relaxation, 3 runs (18 atoms, spin-polarised): from 9 s (12 k-points, 5 steps) to 24 s (32 k-points, 7 steps) on 16 vCPUs (Intel Xeon), summing to 46 s.", "r²SCAN+rVV10 single point with band energies, 3 runs (36 atoms, spin-polarised): from 30 s (6 k-points, bands at 10 k-points) to 2.6 min (54 k-points, bands at 63 k-points) on 16 vCPUs (Intel Xeon), summing to 4.8 min.", "r²SCAN+rVV10+SOC single point with band energies (36 atoms, 6 k-points, bands at 10 k-points): 79 s on 16 vCPUs (Intel Xeon).", "Together these used 2.6 vCPU-hours."]}}